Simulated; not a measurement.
{"formula": "BaTiO3", "space_group": "Pm-3m", "property": "relaxed structure and ground state", "method": {"name": "PBE", "program": "VASP 6.6.1", "in_general": "The crystal is relaxed with density functional theory in VASP, a plane-wave PAW code, using PBE, a GGA functional, with spin. DFT starts from a learned potential's guess (PET-MAD or PET-OMat) where that lies near the starting structure, and from the starting structure too where the guess goes far. A few collinear magnetic orders are tried wherever a moment survives, and the relaxation keeps the starting symmetry unless such an order lowers it. All this is at 0 K, for perfectly ordered crystals, without zero-point energy, spin–orbit coupling, a Hubbard U or long-range dispersion forces. VASP gives the energies, forces and stresses, and our own optimiser moves the atoms and the cell, with the stress corrected for the finite cutoff."}, "values": {"volume_Å3_per_atom": 12.97, "density_g_per_cm3": 5.97, "formation_energy_eV_per_atom": -3.094, "band_gap_eV": 1.77, "least_direct_gap_eV": 1.9, "magnetic_order": "none"}, "structure": {"cell": {"a": 4.018}, "sites": [["Ba", "1a", 0, 0, 0], ["Ti", "1b", 0.5, 0.5, 0.5], ["O", "3c", 0, 0.5, 0.5]], "relaxed_in": "PBE", "starting_structure": "a calculated one from the Materials Project", "before_relaxation": {"space_group": "Pm-3m", "cell": {"a": 3.993}, "sites": [["Ba", "1a", 0, 0, 0], ["Ti", "1b", 0.5, 0.5, 0.5], ["O", "3c", 0, 0.5, 0.5]]}}, "measured": ["Measured at 298 K, in space group P4mm: a = 3.990 Å and c = 4.023 Å (Aimi et al., Journal of the Ceramic Society of Japan, 2020; COD 1559964). The relaxed volume is 1.3% larger. The relaxed crystal is more symmetric than the measured one: its cell's shape differs by strains of up to 0.6%, and its atoms are displaced by up to 0.11 Å."], "notes_on_the_results": {"notes": ["Relaxed BaTiO₃: space group Pm-3m, 5 atoms in the primitive cell, 12.97 Å³ per atom, 5.97 g/cm³", "Neighbours: Ba has 12 O at 2.84 Å [BaO₁₂ cuboctahedron]. Ti has 6 O at 2.01 Å [TiO₆ octahedron]. O has 2 Ti at 2.01 Å (180° apart) and 4 Ba at 2.84 Å. The shortest Ba–Ti distance is 3.48 Å.", "Formation energy: −3.094 eV per atom, from bcc Ba (space group Im-3m), hcp Ti (space group P6_3/mmc) and O₂ molecules.", "Magnetism: no moments survive from a start with parallel spins.", "Band gap (PBE): 1.77 eV, indirect, from R to Γ. The least direct gap is 1.90 eV, at Γ."]}, "run_times": {"this_calculation": ["The learned potential PET-MAD, first guess at the structure, which DFT may not use (5 atoms): 10 s on 4 vCPUs (AMD EPYC).", "VASP, PBE single point, 2 runs (5 atoms): 11 s (5×5×5 k-mesh, spin-polarised, light settings) and 12 s (500 k-points) on 16 vCPUs (Intel Xeon).", "The learned potential PET-OMat, finite-difference Hessian to precondition DFT's relaxation (5 atoms): 8 s on 4 vCPUs (AMD EPYC).", "VASP, PBE relaxation (5 atoms, 5×5×5 k-mesh, 2 steps): 21 s on 16 vCPUs (AMD EPYC).", "VASP, PBE single point with band energies (5 atoms, 128 k-points, bands at 49 k-points): 21 s on 16 vCPUs (Intel Xeon).", "Together these used 19 vCPU-minutes."]}}